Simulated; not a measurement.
{"formula": "RbNaLa2Br8", "space_group": "P2/m", "property": "electric field gradients and quadrupole couplings", "method": {"name": "r²SCAN+rVV10", "program": "dft", "known_error": "In our tests on 74 crystals, 83 quadrupole couplings of various elements lay typically 10% from the measured ones, and within 25% four times in five, though small ones can be far off."}, "notes": ["The gradients are for atoms at rest. Vzz is the tensor's principal value of largest size. A coupling is the size of eQVzz/h, for the isotope's tabulated quadrupole moment Q (Stone, IAEA, INDC(NDS)-0833, 2021). A site's number counts its element's sites in the structure's order.", "The remaining notes are on the crystal's structure and ground state.", "The gap of a halide in r²SCAN+rVV10 is typically 25 to 35% too narrow, by our tests."], "caution": "Some of these results are doubtful; see the notes after them.", "values": {"sites": {"Rb": {"Vzz_1e21_V_per_m2": 2.33, "asymmetry": 0.93, "isotope": "87Rb", "quadrupole_coupling_size_MHz": 7.52, "highest_NQR_line_MHz": 4.27}, "Na": {"Vzz_1e21_V_per_m2": 0.81, "asymmetry": 0.33, "isotope": "23Na", "quadrupole_coupling_size_MHz": 2.02, "highest_NQR_line_MHz": 1.03}, "La": {"Vzz_1e21_V_per_m2": 9.98, "asymmetry": 0.99, "isotope": "139La", "quadrupole_coupling_size_MHz": 49.7, "highest_NQR_line_MHz": 9.52}, "Br1": {"Vzz_1e21_V_per_m2": -7.82, "asymmetry": 0.79, "Vzz_axis": "at 86° to its shortest bond (to La)", "isotope": "79Br", "quadrupole_coupling_size_MHz": 58.4, "highest_NQR_line_MHz": 32.1}, "Br2": {"Vzz_1e21_V_per_m2": -12.8, "asymmetry": 0.03, "Vzz_axis": "at 88° to its shortest bond (to La)", "isotope": "79Br", "quadrupole_coupling_size_MHz": 95.6, "highest_NQR_line_MHz": 47.8}, "Br3": {"Vzz_1e21_V_per_m2": 7.07, "asymmetry": 0.38, "Vzz_axis": "at 13° to its shortest bond (to La)", "isotope": "79Br", "quadrupole_coupling_size_MHz": 52.8, "highest_NQR_line_MHz": 27.0}}}, "structure": {"cell": {"a": 6.959, "b": 9.167, "c": 7.025, "beta": 93.25}, "sites": [["Rb", "1a", 0, 0, 0], ["Na", "1b", 0, 0.5, 0], ["La", "2l", 0.5, 0.2568, 0.5], ["Br", "2m", 0.2653, 0, 0.6169], ["Br", "2n", 0.2605, 0.5, 0.6445], ["Br", "4o", 0.265, 0.2779, 0.1513]], "relaxed_in": "r²SCAN+rVV10", "starting_structure": "a calculated one from the Alexandria database"}, "ground_state": {"method": "r²SCAN+rVV10", "program": "dft", "energy_above_hull_meV_per_atom": 111, "magnetic_order": "none"}, "notes_on_the_results": {"notes": ["By Löwdin's projections, Br1's p orbital along the axis of Vzz holds 1.88 electrons, and the two across it 1.79 each on average; Br2's p orbital along the axis of Vzz holds 1.88 electrons, and the two across it 1.77 each on average; Br3's p orbital along the axis of Vzz holds 1.78 electrons, and the two across it 1.88 each on average. These counts move charge from anions to cations, so they compare only between sites with like neighbours, and to about 0.03 electron. In our tests an imbalance of under 0.2 electron followed the gradient poorly.", "Where the asymmetry is near 1, Vzz's sign and axis say little."]}, "run_times": {"this_property": ["r²SCAN+rVV10 single point with electric field gradients (12 atoms, 96 k-points): 13 s on 16 vCPUs (Intel Xeon).", "r²SCAN+rVV10 single point (12 atoms, 96 k-points): 7 s on 16 vCPUs (AMD EPYC).", "Together these used 5.3 vCPU-minutes."]}}